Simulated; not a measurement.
{"formula": "CaSb2Te4", "space_group": "R-3m", "property": "band gap under pressure", "method": {"name": "r²SCAN+rVV10, from cells of slightly less and more volume with the shape and atoms relaxed, at 0 K", "program": "dft", "known_error": "In our tests of r²SCAN on nine mostly stiff crystals without moments, the gap's dE/d ln V was on average 1.0 eV from the measured one and its dE/dP 7 meV per GPa, though a soft crystal's error per GPa can be many times that."}, "notes": ["Its molecules, chains or layers are only weakly bound to one another, so the modulus, and any slope per GPa, is rough.", "The remaining notes are on the crystal's structure and ground state.", "The ground state's two gaps alone don't show whether spin–orbit coupling has inverted the bands.", "Without spin–orbit coupling, a narrow gap in r²SCAN+rVV10 of a compound of Sb, Te, Hg or Tl can be too wide as well as too narrow.", "With spin–orbit coupling a gap in r²SCAN+rVV10 is usually too narrow, unless the bands are inverted, so it needn't be nearer the real one than the gap without."], "caution": "Some of these results are doubtful; see the notes after them.", "structure": {"cell": {"a": 4.341, "c": 42.361}, "sites": [["Ca", "3a", 0, 0, 0], ["Sb", "6c", 0, 0, 0.4254], ["Te", "6c", 0, 0, 0.1309], ["Te", "6c", 0, 0, 0.2885]], "relaxed_in": "r²SCAN+rVV10", "starting_structure": "a calculated one, made by putting other elements into a structure from the Materials Project or the Crystallography Open Database and relaxing it with the learned potential PET-OMat"}, "values": {"gap_slope_with_pressure_meV_per_GPa": -128, "gap_slope_with_log_volume_eV": 3.87, "least_direct_gap_slope_with_log_volume_eV": 3.87, "hydrostatic_bulk_modulus_GPa": 30.3}, "ground_state": {"method": "r²SCAN+rVV10", "program": "dft", "energy_above_hull_meV_per_atom": 39, "band_gap_eV": 0.67, "band_gap_with_spin_orbit_eV": 0.34, "magnetic_order": "none"}, "notes_on_the_results": {"notes": ["With 2% less and more volume (steps of 0.02 in ln V), and the shape and atoms relaxed, the pressure changes by +0.67 and −0.54 GPa, which is a bulk modulus of 30.3 GPa. Each 1% of volume changes a by 0.20% and c by 0.60%.", "The r²SCAN+rVV10 gap changes by −74 meV when squeezed and by +81 meV when stretched, so dE/d ln V is 3.87 eV and dE/dP is −127.6 meV per GPa.", "The gap stays direct, so the least direct gap has nearly the same slope.", "Spin–orbit coupling may invert the bands, and these values, which leave it out, could then be far off."]}, "run_times": {"this_property": ["r²SCAN+rVV10 relaxation in a fixed cell, 5 runs (7 atoms, 196 k-points): from 5 s (1 step) to 12 s (5 steps) on 16 vCPUs (AMD EPYC), summing to 42 s.", "r²SCAN+rVV10 single point with band energies, 3 runs (7 atoms, 98 k-points, bands at 25 k-points): 14 to 15 s each on 4 vCPUs (AMD EPYC), summing to 44 s.", "Together these used 14 vCPU-minutes."]}}